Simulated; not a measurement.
{"material": "amorphous SiO₂/largely crystalline HfO₂ with an oxide layer of 50% Ga and 50% Y", "family": "dipole layers between amorphous silica and largely crystalline hafnia", "design": {"dopant": "Ga", "codopant": "Y", "share": 50}, "added_cations_1e14_per_cm2": {"Ga": 3.63, "Y": 3.63}, "method": "Learned potentials made this structure. NEP89 quenched the two films, and PET-MAD relaxed them, and then, with every mass set to 25 u, melted the middle of the stack at 5000 K, held it at 3200 K for 4.5 ps, cooled it to 1400 K in 9 ps and then to 100 K, and relaxed it. r²SCAN at 500 eV (PAW, Γ point, dipole correction) then relaxed it for up to 12 steps, towards 0.12 eV/Å. Atoms tagged 0 stayed where the potentials put them, and those tagged 2 moved as one body. The undoped stacks' and crystalline oxides' values were calculated beforehand in the DFT code, with the same PAW files. A threshold shift is the vacuum step of a blank, which is the same stack with a layer of HfO₂, less this stack's.", "check_against_measurements": "This method missed its check: for six elements, differences between mean shifts were 0.32 V off, where 0.25 was allowed and predicting no change gives 0.44. That supports a large change's direction, and not its size. The other quantities are unchecked. No measured shift was compared for Ga. Measured with Y alone, in other stacks: −0.14 V for 0.1 nm of its oxide, and −0.22 V for 0.7 nm (Zheng et al., IEEE Transactions on Electron Devices, 2022).", "limits": "There is no silicon channel, gate metal or fixed charge, and the layer was put at the interface by hand. The potentials have no explicit long-range electrostatics. PET-MAD's energies favour large dipoles more than r²SCAN's do, so it probably exaggerates differences between layers. The slab's free faces can set its gap. The melt's height is fixed by an assumed volume for each oxide, which the added thickness mostly repeats.", "note": "This is one small glass. Its step scatters from glass to glass by 0.6 to 1.2 V, depending on the layer, so only the mean of many is a prediction. A state's shares are as the DFT code divides it among the atoms, and another division would give other shares.", "zero_of_the_shifts": "The blank only adds HfO₂ to HfO₂, which should shift nothing, yet its vacuum step lies 0.26 ± 0.05 V from that of the stack with no layer, for an unknown cause. So the zero of these shifts is unsure by about that much, and those from the blank were mostly more negative than the measured ones. This layer's mean shift is negative from the blank and positive from the stack with no layer, so the calculation doesn't show which way it moves a threshold.", "threshold_shift_of_all_cells_V": {"mean": -0.249, "standard_error": 0.071, "cells": 126, "mean_from_the_stack_with_no_layer": 0.009}, "r2SCAN": {"vacuum_step_hafnia_less_silica_eV": -0.757, "slab_gap_eV": 3.982, "highest_filled_state_shares": {"O": 0.95, "Si": 0.0, "Hf": 0.04, "Ga": 0.0, "Y": 0.0}, "lowest_empty_state_shares": {"O": 0.57, "Si": 0.09, "Hf": 0.09, "Ga": 0.22, "Y": 0.02}, "threshold_shift_V": -0.209, "largest_force_left_eV_per_angstrom": 0.109, "dopants": {"Ga": {"effective_coordination_number": 3.83, "oxygen_bond_angstrom": 1.859, "share_of_its_oxygens_on_Si": 0.21, "share_of_its_oxygens_on_Hf": 0.79}, "Y": {"effective_coordination_number": 5.64, "oxygen_bond_angstrom": 2.244, "share_of_its_oxygens_on_Si": 0.24, "share_of_its_oxygens_on_Hf": 0.88}}, "Si_O_Si_bridges": 42, "oxygens_on_one_Si": 11, "O_O_bonds": 0}, "HSE06_on_that_structure": {"vacuum_step_hafnia_less_silica_eV": -0.821, "slab_gap_eV": 5.085}, "structure_from_the_learned_potentials": {"cell_angstrom": [10.5, 10.5, 29.0], "elements": "O Si Si Si O O O Si O O O O O O O Si O O Si Si O O Si O O Si O O Si O Si O Si O Si O O O Si O O O O O Si Si O O O Si O O O O Si O O Si O O O O O Si O Si O Si Si Si O O O O Hf O O O Hf Hf O Hf O Hf Hf O O Hf O O O O Hf O O O O Hf Hf O O O Hf O O Hf O O O O Hf O Hf Hf O O Hf Hf Hf O O O O O O O O O Hf O O Hf Hf Hf Hf O O O O Hf O O O O O Ga O O O O O O Y O Ga O Ga Y Y O Ga O Y O", "tags": "00010101100101010011101101110001011110000001000010010101011110101100010112121211111222221212111212222222112122211212121121221211112122121122211111111111111111111111", "positions_angstrom": [[7.743, 0.365, 5.649], [9.655, 6.299, 8.268], [7.18, 1.645, 6.524], [8.554, 6.609, 11.219], [1.966, 5.513, 5.851], [2.786, 4.05, 9.788], [10.245, 7.582, 7.483], [2.337, 9.42, 10.397], [0.985, 10.222, 10.837], [6.762, 8.245, 5.455], [7.498, 1.3, 8.102], [9.832, 1.836, 10.531], [8.402, 5.485, 7.617], [6.656, 9.949, 12.807], [0.429, 5.288, 8.19], [9.276, 2.216, 12.001], [3.124, 0.401, 6.876], [3.268, 7.054, 7.614], [2.343, 1.648, 15.005], [4.063, 5.096, 13.28], [4.057, 6.383, 12.344], [9.973, 4.476, 5.898], [4.228, 7.279, 11.049], [5.38, 8.378, 11.186], [5.882, 6.712, 7.442], [0.098, 5.111, 12.791], [9.863, 6.383, 12.173], [8.017, 8.084, 11.595], [1.796, 0.036, 7.746], [5.55, 1.588, 6.325], [4.544, 6.226, 8.2], [2.737, 7.949, 10.877], [3.195, 3.532, 8.292], [9.186, 6.71, 9.729], [2.44, 3.688, 11.313], [7.159, 10.086, 10.206], [1.49, 4.801, 12.037], [1.057, 1.199, 8.64], [6.973, 10.341, 8.651], [4.412, 6.795, 5.315], [4.245, 4.676, 7.818], [9.366, 8.758, 5.464], [4.045, 2.17, 8.401], [3.249, 5.425, 14.659], [7.913, 9.271, 6.044], [8.308, 4.665, 6.22], [7.144, 5.593, 5.416], [2.264, 9.379, 8.791], [5.496, 4.985, 14.01], [2.872, 6.86, 6.036], [5.365, 10.351, 8.293], [4.624, 6.386, 9.782], [7.734, 9.245, 7.693], [3.463, 10.353, 11.233], [6.051, 6.814, 5.83], [1.774, 2.215, 11.156], [7.751, 3.126, 6.194], [6.796, 9.104, 11.456], [9.714, 3.752, 12.482], [3.914, 9.265, 13.769], [0.259, 5.604, 14.388], [1.903, 3.441, 7.28], [7.472, 5.492, 11.534], [0.908, 4.65, 6.757], [3.716, 3.783, 12.35], [3.439, 10.386, 12.827], [0.64, 10.018, 6.774], [0.274, 8.526, 6.283], [4.538, 0.976, 7.443], [0.801, 1.256, 10.257], [1.712, 7.989, 5.646], [6.353, 2.192, 14.18], [6.052, 3.822, 16.376], [2.099, 5.683, 21.863], [9.819, 2.149, 19.46], [10.072, 2.188, 21.657], [3.53, 2.668, 15.395], [2.1, 9.183, 21.866], [1.86, 0.477, 18.03], [4.807, 5.681, 19.493], [3.766, 5.191, 17.61], [2.118, 3.93, 18.409], [3.48, 4.178, 19.87], [3.565, 9.182, 23.264], [6.23, 0.439, 22.162], [7.345, 2.19, 21.864], [4.817, 5.688, 21.679], [6.23, 7.437, 22.162], [7.669, 2.246, 12.027], [4.86, 0.436, 23.636], [6.395, 5.838, 17.911], [7.676, 3.939, 23.68], [7.301, 0.488, 17.439], [6.098, 4.078, 19.88], [0.745, 3.726, 19.933], [7.342, 9.189, 21.867], [8.146, 7.275, 15.873], [3.565, 2.182, 23.264], [8.822, 2.187, 23.244], [10.114, 7.438, 23.611], [7.674, 0.44, 23.679], [10.07, 5.686, 21.657], [3.564, 5.682, 23.261], [4.817, 9.188, 21.68], [0.689, 7.645, 20.045], [10.104, 3.158, 16.167], [2.417, 7.432, 23.68], [0.777, 0.495, 19.931], [2.417, 3.932, 23.679], [4.86, 7.434, 23.637], [0.985, 0.432, 22.145], [5.319, 7.435, 16.114], [7.676, 0.765, 13.82], [0.985, 3.932, 22.142], [3.406, 9.575, 18.237], [2.417, 0.432, 23.685], [9.855, 9.18, 19.526], [8.822, 5.686, 23.244], [7.324, 3.873, 18.095], [5.462, 0.522, 16.286], [10.116, 3.934, 23.612], [8.669, 2.336, 17.391], [10.113, 0.437, 23.612], [4.86, 3.936, 23.638], [0.607, 2.184, 17.822], [4.818, 2.189, 21.681], [0.67, 9.248, 17.985], [6.063, 7.383, 20.083], [1.988, 7.649, 18.356], [3.619, 7.383, 19.476], [2.1, 2.181, 21.866], [4.984, 5.531, 16.085], [0.984, 7.433, 22.142], [8.821, 9.187, 23.244], [5.04, 9.02, 19.534], [7.344, 5.688, 21.865], [9.16, 4.922, 17.302], [6.372, 2.091, 18.17], [7.675, 7.437, 23.679], [6.23, 3.938, 22.163], [10.07, 9.187, 21.657], [8.126, 0.256, 15.671], [5.738, 0.312, 20.054], [1.26, 4.314, 16.49], [8.713, 0.324, 19.083], [8.988, 5.766, 15.622], [3.072, 2.034, 18.309], [1.254, 5.835, 18.428], [8.675, 4.092, 14.9], [0.846, 2.211, 14.938], [2.359, 0.35, 16.018], [2.736, 1.133, 13.467], [4.184, 9.237, 15.988], [9.553, 1.113, 13.141], [1.728, 5.846, 15.59], [8.665, 3.772, 19.637], [5.295, 2.258, 15.673], [9.847, 5.715, 19.424], [7.262, 4.066, 13.142], [6.446, 9.114, 17.954], [7.295, 7.484, 17.506], [8.738, 7.661, 18.8], [4.766, 2.274, 19.564], [2.237, 7.433, 16.342]]}, "structure_after_r2SCAN": {"cell_angstrom": [10.5, 10.5, 29.0], "elements": "O Si Si Si O O O Si O O O O O O O Si O O Si Si O O Si O O Si O O Si O Si O Si O Si O O O Si O O O O O Si Si O O O Si O O O O Si O O Si O O O O O Si O Si O Si Si Si O O O O Hf O O O Hf Hf O Hf O Hf Hf O O Hf O O O O Hf O O O O Hf Hf O O O Hf O O Hf O O O O Hf O Hf Hf O O Hf Hf Hf O O O O O O O O O Hf O O Hf Hf Hf Hf O O O O Hf O O O O O Ga O O O O O O Y O Ga O Ga Y Y O Ga O Y O", "tags": "00010101100101010011101101110001011110000001000010010101011110101100010112121211111222221212111212222222112122211212121121221211112122121122211111111111111111111111", "positions_angstrom": [[7.743, 0.365, 5.649], [9.655, 6.299, 8.268], [7.18, 1.645, 6.524], [8.471, 6.462, 11.186], [1.966, 5.513, 5.851], [2.743, 4.023, 9.78], [10.245, 7.582, 7.483], [2.298, 9.373, 10.395], [0.936, 10.16, 10.812], [6.762, 8.245, 5.455], [7.498, 1.3, 8.102], [9.786, 1.748, 10.51], [8.402, 5.485, 7.617], [6.597, 9.81, 12.787], [0.429, 5.288, 8.19], [9.207, 2.078, 11.983], [3.124, 0.401, 6.876], [3.268, 7.054, 7.614], [2.218, 1.452, 15.019], [3.995, 5.017, 13.266], [3.996, 6.316, 12.34], [9.973, 4.476, 5.898], [4.15, 7.224, 11.046], [5.285, 8.345, 11.135], [5.882, 6.712, 7.442], [0.009, 4.97, 12.798], [9.73, 6.225, 12.201], [7.883, 7.913, 11.569], [1.796, 0.036, 7.746], [5.55, 1.588, 6.325], [4.544, 6.226, 8.2], [2.657, 7.884, 10.86], [3.195, 3.532, 8.292], [9.189, 6.666, 9.738], [2.383, 3.632, 11.295], [7.15, 10.002, 10.195], [1.408, 4.718, 12.028], [1.057, 1.199, 8.64], [6.973, 10.341, 8.651], [4.412, 6.795, 5.315], [4.245, 4.676, 7.818], [9.366, 8.758, 5.464], [4.045, 2.17, 8.401], [3.146, 5.255, 14.633], [7.913, 9.271, 6.044], [8.308, 4.665, 6.22], [7.144, 5.593, 5.416], [2.264, 9.379, 8.791], [5.426, 4.887, 13.996], [2.872, 6.86, 6.036], [5.365, 10.351, 8.293], [4.588, 6.341, 9.783], [7.734, 9.245, 7.693], [3.417, 10.286, 11.247], [6.051, 6.814, 5.83], [1.739, 2.155, 11.145], [7.751, 3.126, 6.194], [6.73, 9.001, 11.418], [9.665, 3.597, 12.487], [3.85, 9.126, 13.759], [0.152, 5.442, 14.396], [1.903, 3.441, 7.28], [7.414, 5.302, 11.419], [0.908, 4.65, 6.757], [3.665, 3.716, 12.318], [3.385, 10.268, 12.84], [0.64, 10.018, 6.774], [0.274, 8.526, 6.283], [4.538, 0.976, 7.443], [0.766, 1.201, 10.251], [1.712, 7.989, 5.646], [6.222, 2.029, 14.114], [5.947, 3.602, 16.342], [1.932, 5.426, 21.85], [9.672, 1.91, 19.453], [9.906, 1.931, 21.643], [3.401, 2.469, 15.43], [1.933, 8.926, 21.852], [1.702, 0.233, 18.007], [4.663, 5.435, 19.483], [3.64, 4.937, 17.582], [1.989, 3.684, 18.39], [3.33, 3.939, 19.85], [3.399, 8.925, 23.25], [6.063, 0.182, 22.148], [7.179, 1.933, 21.851], [4.651, 5.431, 21.666], [6.063, 7.18, 22.148], [7.601, 2.127, 11.988], [4.694, 0.179, 23.623], [6.27, 5.604, 17.894], [7.509, 3.682, 23.667], [7.174, 0.279, 17.412], [5.947, 3.831, 19.862], [0.596, 3.477, 19.907], [7.176, 8.932, 21.853], [8.017, 7.041, 15.875], [3.399, 1.925, 23.25], [8.656, 1.93, 23.231], [9.948, 7.18, 23.598], [7.508, 0.183, 23.666], [9.904, 5.429, 21.643], [3.398, 5.425, 23.248], [4.651, 8.931, 21.667], [0.538, 7.395, 20.028], [9.964, 2.922, 16.162], [2.251, 7.175, 23.666], [0.621, 0.241, 19.918], [2.251, 3.675, 23.666], [4.694, 7.177, 23.623], [0.819, 0.175, 22.131], [5.18, 7.222, 16.131], [7.594, 0.632, 13.801], [0.819, 3.675, 22.128], [3.262, 9.345, 18.233], [2.25, 0.175, 23.671], [9.713, 8.94, 19.513], [8.656, 5.429, 23.23], [7.18, 3.636, 18.095], [5.351, 0.305, 16.226], [9.949, 3.677, 23.599], [8.524, 2.112, 17.397], [9.946, 0.18, 23.598], [4.694, 3.679, 23.624], [0.453, 1.932, 17.795], [4.652, 1.932, 21.667], [0.523, 9.0, 17.968], [5.911, 7.136, 20.064], [1.845, 7.416, 18.349], [3.482, 7.134, 19.446], [1.934, 1.924, 21.852], [4.88, 5.315, 16.082], [0.818, 7.176, 22.128], [8.655, 8.93, 23.231], [4.901, 8.777, 19.515], [7.178, 5.431, 21.851], [9.041, 4.68, 17.29], [6.216, 1.86, 18.142], [7.509, 7.18, 23.665], [6.063, 3.681, 22.149], [9.904, 8.93, 21.643], [8.04, 0.126, 15.648], [5.593, 0.063, 20.042], [1.131, 4.077, 16.462], [8.576, 0.077, 19.047], [8.878, 5.542, 15.624], [2.912, 1.776, 18.324], [1.125, 5.594, 18.41], [8.56, 3.88, 14.867], [0.715, 1.994, 14.932], [2.226, 0.135, 16.004], [2.634, 0.984, 13.475], [4.058, 9.021, 15.987], [9.464, 0.943, 13.095], [1.626, 5.619, 15.601], [8.516, 3.528, 19.634], [5.178, 2.05, 15.629], [9.721, 5.462, 19.414], [7.159, 3.931, 13.09], [6.316, 8.896, 17.934], [7.159, 7.259, 17.501], [8.597, 7.417, 18.785], [4.617, 2.019, 19.55], [2.119, 7.211, 16.343]]}, "run_times": ["melt and quench of 2 cells with the learned potential PET-MAD, 64 runs (164 atoms): 1,965 to 5,488 s each on 4 vCPUs (AMD EPYC, Intel Xeon).", "r²SCAN relaxation, 127 runs (164 atoms): 103 to 983 s each on 16 vCPUs (AMD EPYC, Intel Xeon).", "HSE06 single point, 4 runs (164 atoms): 441 to 606 s each on 16 vCPUs (AMD EPYC)."]}